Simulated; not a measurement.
{"formula": "Sr5Nb4O15", "space_group": "P-3c1", "property": "the electronic and static permittivities, Born charges and optical vibrations at Γ", "method": {"name": "the dielectric response, starting from the crystal as relaxed in HSE06+D3", "program": "our DFT code", "run_in": "HSE06+D3", "by_quantity": ["birefringence: HSE06+D3, of the electrons alone, at long wavelengths; in size", "refractive index: HSE06+D3, of the electrons alone, at long wavelengths"], "in_general": "Perturbation theory gives the electronic permittivity and, except in most magnets, the Born charges. Where it can't take the ground state's functional, another stands in. Harmonic vibrations give the ions' part. Against measurements, r²SCAN's electronic permittivity was typically 5% off (HSE06's 2%), at worst 31% high or 66% low, and the top frequency 3%. Across 120 crystals, r²SCAN's static permittivity was typically 4% off below 20, and 21% above. Our DFT code gives the electrons' response and force constants. A repeat uses VASP. Our own scripts take slopes where runs give only forces or Berry phases, impose symmetry and sum rules, find the modes, and apply Gonze and Lee's formulas.", "caveats": ["Our DFT code calculated the response to a field and the vibrations at Γ by perturbation theory in HSE06+D3, for the relaxed crystal. The force constants come from a coarser k-mesh than usual, and are corrected by the change that r²SCAN shows between the two. The field's k-mesh was a little too coarse. So the response is corrected by two thirds of the change that r²SCAN shows from that mesh to a converged one, since HSE06's electronic permittivity changed by about that share in our tests.", "Those differ slightly, which adds to the error of any difference between the runs, and can by itself fail a check."]}, "values": {"electronic_permittivity": 4.25, "static_permittivity": 48.8, "refractive_index": 2.06, "birefringence": 0.124, "lowest_optical_vibration_at_Γ_in_cm⁻¹": 43, "highest_vibration_at_Γ_without_the_longitudinal_shift_in_cm⁻¹": 890, "highest_vibration_at_Γ_with_the_longitudinal_shift_in_cm⁻¹": 891}, "structure": {"cell": {"a": 5.609, "c": 22.671}, "sites": [["Sr", "2a", 0, 0, 0.25], ["Sr", "4d", "1/3", "2/3", 0.0299], ["Sr", "4d", "1/3", "2/3", 0.3585], ["Nb", "4c", 0, 0, 0.0903], ["Nb", "4d", "1/3", "2/3", 0.1971], ["O", "6f", 0.457, 0, 0.25], ["O", "12g", 0.1035, 0.3334, 0.4446], ["O", "12g", 0.1199, 0.3316, 0.6538]], "relaxed_in": "HSE06+D3", "starting_structure": "a measured one from the Crystallography Open Database"}, "notes_on_the_results": {"notes": ["Our DFT code calculated the response to a field and the vibrations at Γ by perturbation theory in HSE06+D3, for the relaxed crystal. The force constants come from a coarser k-mesh than usual, and are corrected by the change that r²SCAN shows between the two. The field's k-mesh was a little too coarse. So the response is corrected by two thirds of the change that r²SCAN shows from that mesh to a converged one, since HSE06's electronic permittivity changed by about that share in our tests. Uncorrected, its mean is 4.22.", "Electronic permittivity ε∞, with the ions held: 4.41 in the plane of a and b and 3.91 along c, with a mean of 4.25. Well below the gap and above the vibrations, the mean gives a refractive index of 2.060, and the birefringence is 0.124, with the lower index for a field along c.", "Born charges in e, as means over directions, with their range over an element's sites: Sr +2.40 to +2.91, Nb +5.95 to +7.21, O −2.92 to −2.39.", "Static permittivity, with the ions free and the cell held: 63.1 in the plane of a and b and 20.1 along c, with a mean of 48.8. Of the 44.6 that the ions add to the mean, 14.0 comes from the vibration at 74 cm⁻¹ (kinetic energy 65% O and 25% Sr), 8.04 from that at 143 cm⁻¹ (58% Sr and 41% O) and 5.68 from that at 231 cm⁻¹ (51% Nb and 40% O). The lowest vibration that adds 0.1 or more is at 54 cm⁻¹ (46% Sr, 30% O and 24% Nb), and adds 2.47. The polar vibrations' mean frequency, weighted by what each adds and taken over inverse squares, is 97 cm⁻¹.", "Optical vibrations at Γ, without the longitudinal shift, run from 43 to 890 cm⁻¹, and number 141. The lowest one's kinetic energy is 35% Nb, 33% Sr and 32% O, and the highest one's 99% O. With the field that a long polar wave brings, the highest frequency in any direction is 891 cm⁻¹."]}, "run_times": {"this_calculation": ["Our DFT code, HSE06+D3 DFPT Γ-point phonons with their ground state (48 atoms, 9 k-points): 7.9 min on 32 vCPUs (AMD EPYC).", "Our DFT code, r²SCAN DFPT Γ-point phonons with their ground state, 2 runs (48 atoms): 73 s (9 k-points) and 1.8 min (16 k-points) on 16 vCPUs (AMD EPYC).", "Our DFT code, HSE06 single point (48 atoms, 9 k-points): 37 s on 16 vCPUs (AMD EPYC).", "Our DFT code, HSE06 DFPT permittivity and Born charges with their ground state (48 atoms, 9 k-points): 12 min on 32 vCPUs (Intel Xeon).", "Our DFT code, r²SCAN DFPT permittivity and Born charges with their ground state (48 atoms, 9 k-points): 80 s on 16 vCPUs (AMD EPYC).", "Our DFT code, r²SCAN DFPT permittivity and Born charges with their ground state (48 atoms, 16 k-points, further k-points of its own for the field's response): 49 s on 16 vCPUs (AMD EPYC).", "Together these used 12 vCPU-hours."]}}